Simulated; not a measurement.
{"film": "amorphous Ga–Zn oxide (Ga:Zn = 5:1)", "defect": "one H in an oxygen vacancy", "method": "Plane-wave PAW DFT in VASP 6.6.1, with the potentials In_d, Ga_d_GW, Zn, O and H, at 450 eV, in a periodic amorphous cell of about 72 metal atoms, made self-consistent at the one k-point (¼, ¼, ¼). Each run begins with a rough one in PBEsol, which in a charged cell gives a BRMIX warning, as it starts from neutral atoms. Every run is a single point at a structure that r²SCAN relaxed in our DFT code, in a cell that a learned potential had quenched. A defect's structure is a minimum from a search about one site. It needn't be the lowest there, nor its charge the stable one. The cell has one defect for about 100 O, and a uniform background cancels any charge. Its O are matched to the perfect film's by the least movement, which also names any vacant site, and a distance from the defect is from the nearest of that site and its H. r²SCAN and LAK are meta-GGAs, and HSE06 is a screened hybrid. A quadrupole coupling, as NMR sees it, is C_Q = eQV_zz/h, where V_zz is the largest principal value in size of the electric field gradient at the nucleus, with the atoms at rest and no spin. η is that tensor's asymmetry, from 0 to 1, and near 1 the sign of C_Q means little. Q is 2.85783 for ²H, −25.58 for ¹⁷O, 772 for ¹¹⁵In, 107 for ⁷¹Ga and 122 for ⁶⁷Zn, in mb (Pyykkö, Mol. Phys. 116, 1328, 2018), the last good to 8%. The cores are frozen, so their polarisation is left out. The atoms described are any H, any hydroxyl's O, the nearest metal to any H on metal and, where electrons are trapped, the nearby metal or pair of metals whose spheres gain most s electrons in r²SCAN. Beside an H, those must also match the metals that hold the electrons in our DFT code. If that leaves no O or no metal, the most changed one is added, which is that within 4 Å whose 1s level the defect moves most, up or down. In, Ga and Zn count as bonded to O within 2.65, 2.35 and 2.5 Å, and to H within 2.45, 2.2 and 2.25, and H to O within 1.3.", "film's_making": "The film is modelled by 8 cubic, periodic and stoichiometric cells of 174 atoms, with no surface and no hydrogen of their own. A learned potential cooled each from a melt, at 10 K/ps from 1,900 to 700 K, at no pressure. r²SCAN relaxed the cells to zero pressure, though a cube keeps a shear stress of about 1 GPa, and aged them: it put a vacancy (neutral, and +2) or a proton at each O, or a hydride beside each metal atom, relaxed, undid that and relaxed again, and kept any form that was over 0.04 eV lower with no O–O or metal–metal bond. A wider search can still find lower ones. A sputtered or ALD film isn't made so, and its structure may differ.", "known_errors": "Against PySCF's r²SCAN with all electrons in 11 small molecules, the gradients at In, Ga and Zn were on average 10 to 12% too small with the usual potentials, and 2 to 4% with semicore ones, which free the next s and p shells. With either they were about 4% too small at O, and 3% too large at H. In four cells of amorphous InGaZnO₄, semicore potentials raised In's by 10%, Ga's by 9% and Zn's by 4%. No value here is corrected for that. In five defects' cells with the usual potentials, a cutoff of 600 eV or four k-points moved an element's in r²SCAN by under 1% on average. No larger cell was tried, and no second code has repeated a film.", "lab_check": "Against seven measured couplings of Zn, Ga and O in crystalline oxides and hydroxides, r²SCAN's median miss was 20%, which misses our bar of 15%, LAK's 20% and HSE06's 18%. r²SCAN's were 20 to 26% too small at three Ga, 43% at the one Zn, and up to 17% too large at three O. With semicore potentials, which we tried afterwards, its median miss was 18%. We found none at In or H, or in a film.", "series": "Quadrupole couplings: single H atoms in oxygen vacancies in amorphous Ga–Zn oxide (Ga:Zn = 5:1)", "cell": {"name": "cell 7, site 72", "atoms_with_no_defect": "Ga60 Zn12 O102", "side_Å": 12.86, "film's_density_g/cm³": 5.2}, "charge": "−1", "hydrogen_is": "H on metal", "metals_about_the_vacant_site_in_the_perfect_film": "Ga3", "atoms_within_4_Å_of_the_defect_or_described_below,_by_their_numbers_in_this_cell,_xyz_in_Å": "the vacant site: -1.00 -2.50 -0.82; H 173: 0.00 0.00 0.00; Ga 28: -1.77 -1.72 -1.86; Ga 0: -1.22 -0.24 0.91; Ga 14: 0.56 -2.30 -1.30; O 167: -2.51 -0.91 -0.30; O 152: 0.11 1.98 -1.24; Ga 39: -1.84 -4.52 0.00; O 163: 1.38 -0.67 -1.87; O 149: -1.00 -4.89 -1.56; Ga 17: 0.14 0.58 -2.45; O 138: -0.20 -1.06 2.35; O 127: -1.26 -3.65 1.54; O 74: 1.33 -2.62 0.47; O 161: -3.42 -3.58 -0.04; O 130: 2.19 1.19 1.19; Ga 18: 1.83 2.09 -0.42; O 169: -2.01 1.21 1.68; O 84: -3.17 -2.53 -2.85; Zn 63: 1.46 -0.09 2.73; Ga 37: 0.29 -2.77 1.99; O 171: 1.61 -3.56 -2.14; O 99: -1.41 -0.19 -2.94; Ga 23: -3.83 -1.87 0.62; O 140: -0.53 -3.31 -3.92; Zn 61: 3.37 -0.47 -1.11; Ga 41: 0.61 -4.74 -3.21; Ga 22: -1.04 3.43 -1.15; O 112: 3.19 1.43 -1.45; Zn 62: -2.41 -3.77 -4.10; O 153: -3.01 -1.29 2.23; Ga 42: -1.70 2.97 1.99", "about_this_form": ["Its H is bonded as at charge +1, and metals nearby trap the two further electrons. Except in Ga-rich films with no In, such forms nearly always lie over their site's form at +1 in HSE06, even with the Fermi level at the conduction edge."], "nuclei": [{"nucleus": "²H of atom 173", "is": "an H on metal", "neighbours_(and_how_many_O_each_metal_has)": "Ga at 1.54 Å (3 O); nearest O at 2.33 and 2.42 Å", "C_Q_MHz": {"r²SCAN": 0.081, "LAK": 0.085, "HSE06": 0.082}, "η": {"r²SCAN": 0.04, "LAK": 0.05, "HSE06": 0.05}}, {"nucleus": "¹⁷O of atom 167", "is": "the most changed O within 4 Å", "neighbours_(and_how_many_O_each_metal_has)": "Ga at 1.87 Å (5 O), Ga at 1.90 Å (3 O), Ga at 1.91 Å (3 O)", "from_the_defect_Å": 2.25, "in_the_perfect_film": "Ga at 1.87 Å (4 O), Ga at 1.89 Å (4 O), Ga at 1.98 Å (5 O)", "moved_from_there_Å": 0.41, "in_the_perfect_film_in_r²SCAN": {"C_Q_MHz": 4.42, "η": 0.44}, "C_Q_MHz": {"r²SCAN": 3.94, "LAK": 3.62, "HSE06": 4.13}, "η": {"r²SCAN": 0.11, "LAK": 0.12, "HSE06": 0.11}}, {"nucleus": "⁷¹Ga of atom 0", "is": "the nearest metal to an H on metal", "neighbours": "O at 1.82, 1.90 and 1.93 Å; H at 1.54 Å; nearest metal Zn at 3.05 Å", "from_the_defect_Å": 1.54, "in_the_perfect_film": "O at 1.80, 1.81, 1.87 and 1.94 Å; nearest metal Ga at 2.82 Å", "moved_from_there_Å": 0.4, "in_the_perfect_film_in_r²SCAN": {"C_Q_MHz": 24.7, "η": 0.66}, "C_Q_MHz": {"r²SCAN": -24.0, "LAK": -23.9, "HSE06": -24.6}, "η": {"r²SCAN": 0.68, "LAK": 0.69, "HSE06": 0.69}}, {"nucleus": "⁷¹Ga of atom 14", "is": "a metal with a share of the trapped electrons", "neighbours": "O at 1.84, 1.92 and 1.95 Å; nearest metal Ga at 2.47 Å", "from_the_defect_Å": 1.65, "in_the_perfect_film": "O at 1.81, 1.83, 1.84 and 1.86 Å; nearest metal Ga at 3.14 Å", "moved_from_there_Å": 0.45, "s_electrons_gained_in_r²SCAN": 0.1, "in_the_perfect_film_in_r²SCAN": {"C_Q_MHz": 8.9, "η": 0.88}, "C_Q_MHz": {"r²SCAN": -26.2, "LAK": -27.6, "HSE06": -27.2}, "η": {"r²SCAN": 0.4, "LAK": 0.39, "HSE06": 0.41}}, {"nucleus": "⁷¹Ga of atom 28", "is": "a metal with a share of the trapped electrons", "neighbours": "O at 1.90, 1.91 and 1.91 Å; nearest metal Ga at 2.47 Å", "from_the_defect_Å": 1.51, "in_the_perfect_film": "O at 1.84, 1.84, 1.86 and 1.89 Å; nearest metal Ga at 2.99 Å", "moved_from_there_Å": 0.43, "s_electrons_gained_in_r²SCAN": 0.09, "in_the_perfect_film_in_r²SCAN": {"C_Q_MHz": 15.1, "η": 0.44}, "C_Q_MHz": {"r²SCAN": -17.9, "LAK": -19.6, "HSE06": -18.7}, "η": {"r²SCAN": 0.27, "LAK": 0.24, "HSE06": 0.25}}], "other_atoms_within_4_Å": {"columns": "the atom (and its neighbours), its distance from the defect in Å, C_Q in MHz in the perfect film in r²SCAN, the same here in r²SCAN, LAK and HSE06, and η here in r²SCAN", "rows": ["O 152 (Ga3) 2.33 4.88 6.12 5.76 6.33 0.48", "Ga 39 (4 O, was 5 O) 2.34 -17.9 24.0 24.1 24.8 0.86", "O 163 (Ga2Zn2, was Ga2Zn) 2.42 5.01 3.17 2.99 3.30 0.75", "O 149 (Ga3) 2.51 4.75 5.12 4.74 5.33 0.96", "Ga 17 (4 O) 2.52 -10.8 -11.3 -11.3 -11.8 0.56", "O 138 (Ga2Zn) 2.58 6.32 4.88 4.69 4.97 0.54", "O 127 (Ga3, was Ga4) 2.64 -1.82 3.36 3.14 3.47 0.54", "O 74 (Ga3) 2.67 5.24 5.95 5.54 6.14 0.35", "O 161 (Ga3) 2.76 6.17 6.12 5.79 6.29 0.53", "O 130 (Ga2Zn) 2.76 5.55 5.79 5.41 5.98 0.21", "Ga 18 (4 O) 2.81 -19.1 -19.4 -19.3 -20.3 0.68", "O 169 (Ga2Zn) 2.89 4.89 4.67 4.27 4.89 0.61", "O 84 (Ga2Zn) 2.97 6.51 6.33 5.98 6.49 0.54", "Zn 63 (5 O, was 4 O) 3.09 17.6 12.6 12.8 12.8 0.51", "Ga 37 (4 O, was 5 O) 3.11 18.8 -20.5 -20.4 -21.3 0.81", "O 171 (Ga3) 3.12 4.81 4.55 4.20 4.72 0.34", "O 99 (Ga2Zn) 3.16 5.74 5.16 4.84 5.32 0.27", "Ga 23 (5 O) 3.24 13.9 19.3 19.4 20.0 0.31", "O 140 (Ga2Zn) 3.24 4.74 4.59 4.39 4.70 0.63", "Zn 61 (4 O) 3.58 -25.8 30.8 31.1 31.2 0.80", "Ga 41 (6 O) 3.66 -15.2 -21.1 -21.4 -21.8 0.73", "Ga 22 (4 O) 3.76 23.7 24.1 24.4 25.0 0.06", "O 112 (GaZn2) 3.78 4.74 5.01 4.64 5.18 0.59", "Zn 62 (4 O) 3.79 15.6 13.3 13.4 13.5 0.32", "O 153 (Ga2Zn, was Ga3Zn) 3.84 2.83 5.20 4.99 5.31 0.37", "Ga 42 (4 O) 3.96 -9.5 8.3 8.2 8.7 0.82"]}, "run_times": ["r²SCAN ground state, with core levels and field gradients, in VASP, 2 runs (174 atoms): 826 to 850 s each on 16 vCPUs (AMD EPYC).", "LAK ground state, with core levels and field gradients, in VASP (174 atoms): 806 s on 16 vCPUs (AMD EPYC).", "HSE06 ground state, with core levels and field gradients, in VASP (174 atoms): 4,876 s on 16 vCPUs (AMD EPYC)."]}